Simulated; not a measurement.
{"formula": "YSc4Se6", "space_group": "Cmcm", "property": "band gap", "method": {"name": "HSE06, without phonons or spin–orbit coupling", "program": "dft", "known_error": "In our tests HSE06 closed several narrow gaps, of up to 0.3 eV, and an optical one of 0.75 eV. A zero can also be false where the real crystal has a lower symmetry."}, "notes": ["The calculation keeps the crystal's symmetry, so it could miss a gap that needs orbitals or charges to order, or atoms to pair."], "values": {"band_gap_eV": 0.0}, "structure": {"cell": {"a": 3.844, "b": 12.702, "c": 19.878}, "sites": [["Y", "4c", 0, 0.1519, 0.25], ["Sc", "8f", 0, 0.0929, 0.6244], ["Sc", "8f", 0, 0.3579, 0.5381], ["Se", "4a", 0, 0, 0], ["Se", "4c", 0, 0.8169, 0.25], ["Se", "8f", 0, 0.269, 0.0878], ["Se", "8f", 0, 0.4524, 0.6619]], "relaxed_in": "r²SCAN", "starting_structure": "a calculated one from the Alexandria database"}, "ground_state": {"method": "r²SCAN", "program": "dft", "energy_above_hull_meV_per_atom": 31, "band_gap_eV": 0.0, "magnetic_order": "none"}, "run_times": {"this_property": ["HSE06 single point with band energies (22 atoms, 54 k-points, bands at 10 k-points): 86 s on 32 vCPUs (Intel Xeon)."]}}